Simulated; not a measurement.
{"formula": "CaVO3", "space_group": "Pnma", "property": "quasiparticle band gap", "method": {"name": "G₀W₀ from r²SCAN, without phonons or spin–orbit coupling", "program": "VASP 6.6.1", "known_error": "In our tests on 16 magnetic insulators of 3d metals, G₀W₀ from r²SCAN missed the measured gap, mostly an optical one, by 0.35 eV on average and by 1.1 at worst, and was usually too narrow, but in one more, which r²SCAN leaves nearly without a gap, it was 2.3 eV too narrow."}, "notes": ["The remaining notes are on the crystal's structure and ground state.", "r²SCAN+U can choose the wrong magnetic order, or give one to a crystal that really has none.", "A U can give moments to a compound with one d electron that really has none, as it does the metal SrVO₃, and VO₂, whose ions really pair."], "structure": {"cell": {"a": 5.302, "b": 7.669, "c": 5.296}, "sites": [["Ca", "4c", 0.036, 0.25, 0.4961], ["V", "4a", 0, 0, 0], ["O", "4c", 0.4851, 0.25, 0.5677], ["O", "8d", 0.2183, 0.5343, 0.7011]], "relaxed_in": "r²SCAN+U (U = 1 eV on V)", "starting_structure": "a calculated one from the Materials Project"}, "values": {"band_gap_eV": null}, "ground_state": {"method": "r²SCAN+U", "program": "our DFT code", "energy_above_hull_meV_per_atom": 0, "band_gap_eV": 0.34, "magnetic_order": "antiferromagnetic"}, "notes_on_the_results": {"notes": ["G₀W₀ gives no result, since VASP's run in r²SCAN ended with no gap, and so would screen the crystal as a metal."]}, "run_times": {"this_property": ["VASP, ground state for G₀W₀, unfinished (20 atoms, 4 k-points): 2.7 min on 16 vCPUs (AMD EPYC)."]}}